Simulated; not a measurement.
{"defect": "interstitial O", "place": "0.9 Å into the 4H-SiC from interface 2, the C face, (000-1), of 4H-SiC under nitrided SiO₂", "stack": "nitrided SiO₂ on the polar faces of 4H-SiC", "series": ["interstitial O in a stack of nitrided SiO₂ on the polar faces of 4H-SiC, by its depth at interface 2, the C face, (000-1), of 4H-SiC under nitrided SiO₂"], "model": "The clean cell has 283 atoms and is 11.1 × 11.1 Å in the plane. It repeats 15 Å of 4H-SiC and 12 Å of amorphous SiO₂, with no vacuum. In the plane the 4H-SiC has r²SCAN's lattice constant (a = 3.078 Å). The film is one small, fully bonded network of about 2.3 g/cm³, which stands in for the glass. It has five N atoms near interface 1, but its band edges and permittivity are taken as the pure oxide's. Interface 1 has six Si–O and five Si–N bonds to the film, with one C adatom on three Si. Interface 2 has three C–Si and three C–O bonds to the film, with eight threefold N atoms in place of C. The cell is one of 48 networks that were annealed by switching bonds under a model of springs, with three H atoms on chosen sorts of site. The learned potential PET-MAD relaxed the lowest, and r²SCAN chose among eight for a low energy, a clean gap, a small field in the channel and a usual density. The cell was aged until 47 anneals and pushes with PET-MAD proposed nothing that r²SCAN put 0.01 eV lower. r²SCAN then relaxed its atoms and its period. A real interface has many local structures, and this is only one.", "method": "Plane-wave PAW DFT in our DFT code, with waves that fade out about a cutoff of 510 eV and end at 561, the one k-point (¼, ¼, ¼) and 0.01 eV of Gaussian smearing. The meta-GGA r²SCAN and the screened hybrid HSE06 each relaxed all the atoms, at a fixed lattice. The learned potential PET-MAD, which knows no charge, relaxed 150 starts near this site and proposed 30 forms. Rough neutral single points, and then the relaxed states' orbitals, suggested which charges could be stable with the Fermi level between about -1.6 and 4.7 eV on HSE06's scale below. No charge past ±4 was tried, nor past ±2 in a cell that differs from the clean one only by an O atom or an added H. r²SCAN relaxed the likeliest forms, and some that were built by rule, with the charge +2, +1, 0, −1 or −2. In each charge that it held, it also relaxed any new form among the lowest two that another learned potential found from those forms and 32 or more distortions. That search had two rounds, whose starts and forms are counted together, repeats included. The second had more and other distortions, and handed up to twice as many forms to r²SCAN. HSE06 relaxed the lowest of them and further starts, with the charge +2, +1, 0, −1 or −2. Each charge's lowest state was then solved again, in every functional, with a free spin and a search for lower electronic states. A charge counts only if it stays at the defect. Its periodic images are removed by this study's own solution of Komsa and Pasquarello's model, with a Gaussian charge and a fitted dipole between layers of calculated permittivity, lined up at the far atoms. As a check, HSE06 relaxed each state again in a cell of twice the area, without that search. A layer's band edges are calculated apart, in the same functional on a k-mesh, and lined up by the potential at its inner atoms. They are the bulk material's, and lack a thin layer's confinement, though a monolayer's are those of the lone sheet. A crystal's have r²SCAN's shift from spin–orbit coupling, which nothing else has, and a glass's lie in the tails of its bands. No energy has vibrations or temperature.", "known_errors": "Against 10 measured levels of dangling bonds at Si and SiC under SiO₂, HSE06 was 0.58 eV off on average (28% of the gap). That failed our check, as it did no better between like cases than predicting no change. On Si its +1/0 levels were on average 0.31 eV too low (28%), and its 0/−1 levels 0.13 eV too high (12%). On SiC those of a C adatom over a second-layer C, which may not be the measured centre, were 2.01 eV too high (62%). On the hollow site, which was tried afterwards, its +1/0 level was 0.43 eV too low (13%), and its 0/−1 level 0.92 eV too high (28%). Against 46 measured levels of main-group defects in bulk crystals, placed in the middle of such stacks' channels, HSE06 gave a value for 43, and was 0.13 eV off on average (7% of the gap). That missed our marks, but beat predicting no change between like cases. Against 24 measured levels of transition metals placed likewise, HSE06 was 0.18 eV off on average (13% of the gap). That passed our check. Against 9 measured levels in insulators, which are less surely assigned, HSE06 gave a value for 7, and was 0.54 eV off on average (8% of the insulator's calculated gap), mostly too low. That missed our marks, but beat predicting no change between like cases. Against 36 measured valence offsets at insulators, HSE06 was 0.73 eV off on average (36% of their size), mostly too low. That missed our marks, but beat predicting no change between like cases. HSE06's isotropic hyperfine couplings were a median of 22% from 9 measured ones. That missed our marks, but beat predicting no change between like cases. A 4×4 k-mesh moved r²SCAN's formation energies of seven defects by up to 0.03 eV (about 1%) in a stack on Si that is 12 Å wide, and a Si vacancy's by 0.18 eV (about 5%) in one of 11 Å. The search for forms had one round unless the method says two, and it can miss a lower one, above all in a glass. After one round, a harder search put some charge over 0.1 eV lower in r²SCAN in 18 of 70 random defects, by 0.55 eV on average (19% of those formation energies) and up to 1.3. After two, a third round did so in 8 of 50 others, by 0.47 eV on average (23% of those formation energies) and up to 1.0. A state with fewer than two unpaired electrons had our DFT code's light search for lower electronic states, and its standard one lowered none of 180 such states. In 139 defects, VASP's r²SCAN levels on the same structures differed by 0.02 eV on average (0.8% of the first layer's HSE06 gap).", "notes": ["In HSE06 these atoms have left their sites in the clean stack, by up to 2.3 Å: in charge +2, +1 and 0, C4 and O270. The energies and levels of such a charge include that rearrangement.", "In HSE06's charge −1 and −2 the defect's rebonding has left C44 short of a bond, about 5 Å away and 3.5 Å into the 4H-SiC from interface 2, the C face, (000-1), of 4H-SiC under nitrided SiO₂. In charge −1 an unpaired electron is centred there. A carrier on such an atom counts as staying at the defect, but the place given and the model of the images don't follow it there. ", "In HSE06's charge +2, +1 and 0 the added atom has displaced one of the stack's own, which leaves O270 as the interstitial. ", "A cell of twice the area moves HSE06's energy of charge −2 by +0.18 eV, so the values aren't converged to better than that.", "The defect may have further levels in its own layer's wider gap, since a charge whose orbital lies in the bands of 4H-SiC can't be kept on it here.", "In charge −1 it lies 1.2 Å into the amorphous SiO₂ from interface 2, the C face, (000-1), of 4H-SiC under nitrided SiO₂.", "In charge −2 it lies 1.2 Å into the amorphous SiO₂ from interface 2, the C face, (000-1), of 4H-SiC under nitrided SiO₂."], "conventions": "Edges, levels and orbitals count from each functional's own valence edge of 4H-SiC, where that layer comes nearest to the defect. A formation energy has the Fermi level there, and exchanges atoms with O₂ molecules. Atoms keep their numbers in the clean stack. The near atoms' places count from the defect's centre, with z across the layers. Each is at its periodic image nearest that, so a bond may cross the cell's edge. An IAO charge is an atom's charge in our DFT code's intrinsic atomic orbitals. A distortion includes any shift of whole layers against each other, which so small a cell can exaggerate.", "band_edges_eV": {"HSE06": {"4H-SiC": {"valence": 0.0, "conduction": 3.13}, "amorphous SiO₂": {"valence": -2.28, "conduction": 5.19}}, "HISS": {"4H-SiC": {"valence": 0.0, "conduction": 3.67}, "amorphous SiO₂": {"valence": -2.63, "conduction": 5.91}}, "TASK": {"4H-SiC": {"valence": 0.0, "conduction": 2.96}, "amorphous SiO₂": {"valence": -2.1, "conduction": 6.4}}, "r²SCAN": {"4H-SiC": {"valence": 0.0, "conduction": 2.6}, "amorphous SiO₂": {"valence": -1.85, "conduction": 4.51}}, "G₀W₀ from HSE06, in the bulk crystal, on HSE06's scale, with no like correction to the defect's levels": {"known_error": "G₀W₀'s edges aren't shown to be better than the hybrids'. It has no vertex terms or vibrations, its gap of Si is 1.41 eV, or 26% over the 1.12 measured at room temperature, and a start from r²SCAN made seven crystals' gaps 6 to 15% narrower.", "4H-SiC": {"valence": -0.68, "conduction": 3.01}}}, "lowest held charges as the Fermi level rises through the gap of 4H-SiC": {"HSE06": ["+2", "+1", "0", "−1", "−2"], "HISS": ["+2", "+1", "0", "−1", "−2"], "TASK": ["+2", "+1", "0", "−1", "−2"], "r²SCAN": ["+2", "+1", "0", "−1", "−2"]}, "charge_transition_levels": [{"charges": "+2/+1", "eV": {"HISS": 0.67, "TASK": 0.34, "r²SCAN": 0.19}, "against 4H-SiC": {"in the gap": ["HSE06", "HISS", "TASK", "r²SCAN"]}, "in_HSE06": {"both_charges_can_be_the_lowest": true, "mass_weighted_distortion_angstrom_root_u": 1.1, "from the edges of 4H-SiC, eV": {"under_conduction": 2.57}, "from the edges of amorphous SiO₂, eV": {"over_valence": 2.84, "under_conduction": 4.63}, "at the fixed atoms of charge +2": {"vertical_level_eV": 1.12, "relaxation_energy_eV": 0.55}, "at the fixed atoms of charge +1": {"vertical_level_eV": 0.0}, "eV in a cell of twice the area": 0.47}}, {"charges": "+1/0", "eV": {"HSE06": 0.94, "HISS": 1.32, "TASK": 0.65, "r²SCAN": 0.61}, "against 4H-SiC": {"in the gap": ["HSE06", "HISS", "TASK", "r²SCAN"]}, "in_HSE06": {"both_charges_can_be_the_lowest": true, "mass_weighted_distortion_angstrom_root_u": 3.8, "note": "The two charges differ in their bonds, so the distortion and any relaxation energy include that rebonding, which may have a barrier.", "from the edges of 4H-SiC, eV": {"over_valence": 0.94, "under_conduction": 2.2}, "from the edges of amorphous SiO₂, eV": {"over_valence": 3.22, "under_conduction": 4.26}, "at the fixed atoms of charge +1": {"vertical_level_eV": 2.29, "relaxation_energy_eV": 1.35}, "eV in a cell of twice the area": 0.93}}, {"charges": "0/−1", "eV": {"HSE06": 1.82, "HISS": 2.06, "TASK": 0.95, "r²SCAN": 1.1}, "against 4H-SiC": {"in the gap": ["HSE06", "HISS", "TASK", "r²SCAN"]}, "in_HSE06": {"both_charges_can_be_the_lowest": true, "mass_weighted_distortion_angstrom_root_u": 22.3, "note": "The two charges differ in their bonds, so the distortion and any relaxation energy include that rebonding, which may have a barrier.", "from the edges of 4H-SiC, eV": {"over_valence": 1.82, "under_conduction": 1.31}, "from the edges of amorphous SiO₂, eV": {"over_valence": 4.1, "under_conduction": 3.37}, "at the fixed atoms of charge −1": {"vertical_level_eV": 0.06, "relaxation_energy_eV": 1.76}, "eV in a cell of twice the area": 1.79}}, {"charges": "−1/−2", "eV": {"HSE06": 1.83, "HISS": 2.25, "TASK": 1.45, "r²SCAN": 1.47}, "against 4H-SiC": {"in the gap": ["HSE06", "HISS", "TASK", "r²SCAN"]}, "in_HSE06": {"both_charges_can_be_the_lowest": true, "mass_weighted_distortion_angstrom_root_u": 1.2, "from the edges of 4H-SiC, eV": {"over_valence": 1.83, "under_conduction": 1.31}, "from the edges of amorphous SiO₂, eV": {"over_valence": 4.1, "under_conduction": 3.37}, "at the fixed atoms of charge −1": {"vertical_level_eV": 2.27, "relaxation_energy_eV": 0.44}, "eV in a cell of twice the area": 2.0}}], "U = E(q+1) + E(q−1) − 2E(q), in eV, by q": {"+1": {"HSE06": 0.37, "HISS": 0.65, "TASK": 0.31, "r²SCAN": 0.42}, "0": {"HSE06": 0.89, "HISS": 0.74, "TASK": 0.31, "r²SCAN": 0.49}, "−1": {"HSE06": 0.0, "HISS": 0.19, "TASK": 0.5, "r²SCAN": 0.37}}, "charge_states": [{"charge": "+2", "formation_energy_eV": {"HSE06": -1.74, "HISS": -2.39, "r²SCAN": -1.15}, "in_HSE06": {"net_spin_moment_mu_B": 0, "atoms": [{"atom": "O284", "bonds_angstrom": {"Si30": 1.611, "Si196": 1.681}, "bond_angles_degrees": [147.8], "iao_charge": -0.86}, {"atom": "N1", "bonds_angstrom": {"C4": 1.385, "Si16": 1.817, "Si24": 1.828}, "bond_angles_degrees": [109.7, 114.4, 122.1], "iao_charge": -0.75, "iao_charge_in_the_clean_stack": -1.03}, {"atom": "Si30", "bonds_angstrom": {"O284": 1.611, "N15": 1.751, "O270": 1.819, "C4": 1.898}, "bond_angles_degrees": [83.1, 88.5, 89.5, 114.0, 136.9, 152.8], "iao_charge": 1.55, "iao_charge_in_the_clean_stack": 1.24}, {"atom": "C4", "bonds_angstrom": {"N1": 1.385, "C45": 1.469, "Si30": 1.898}, "bond_angles_degrees": [116.0, 116.7, 127.3], "iao_charge": 0.01, "iao_charge_in_the_clean_stack": -0.52}, {"atom": "Si18", "bonds_angstrom": {"O270": 1.746, "N14": 1.803, "C33": 1.817, "C3": 1.857}, "bond_angles_degrees": [101.1, 105.1, 105.8, 109.2, 113.8, 120.0], "iao_charge": 1.33, "iao_charge_in_the_clean_stack": 1.15}, {"atom": "Si21", "bonds_angstrom": {"N11": 1.776, "C36": 1.822, "C8": 1.881, "O270": 1.914}, "bond_angles_degrees": [99.5, 102.1, 106.6, 113.1, 115.1, 120.3], "iao_charge": 1.31, "iao_charge_in_the_clean_stack": 1.11}, {"atom": "O270", "bonds_angstrom": {"Si18": 1.746, "Si30": 1.819, "Si21": 1.914}, "bond_angles_degrees": [105.6, 123.5, 130.0], "iao_charge": -0.8, "iao_charge_in_the_clean_stack": -0.66}, {"atom": "C45", "bonds_angstrom": {"C4": 1.469, "Si60": 1.968, "Si52": 1.983, "Si59": 2.051}, "bond_angles_degrees": [102.1, 102.3, 105.9, 106.8, 107.9, 129.8], "iao_charge": -0.7, "iao_charge_in_the_clean_stack": -1.08}], "new_bonds_angstrom": {"N1–C4": 1.39, "C4–C45": 1.47, "Si18–O270": 1.75, "Si21–O270": 1.91, "Si30–O270": 1.82, "Si30–O284": 1.61, "Si196–O284": 1.68}, "broken_bonds_angstrom": {"N1–Si30": 2.8, "C4–Si18": 3.76, "C4–Si21": 3.13, "C4–O270": 2.47, "Si30–C45": 2.87, "Si196–O270": 3.54}, "largest_move_of_a_host_atom_angstrom": {"within 5 Å": 2.3, "beyond": 0.33}, "localised_orbitals": [{"eV": 0.84, "spin": "both", "filling": 0.0, "share_on_the_near_atoms": 0.5, "largest_shares": {"C4": 0.38, "C45": 0.09, "N1": 0.07}}], "included_correction_for_periodic_images_eV": 0.22, "near_atoms_angstrom": {"O284": [0.11, -0.1, 0.11], "Si30": [-0.2, 0.64, 1.51], "Si196": [0.06, -1.52, -0.79], "O271": [-1.46, -1.64, -1.18], "O270": [1.3, -0.11, 2.22], "O277": [1.1, -1.37, -2.0], "N15": [-1.9, 0.72, 1.91], "O252": [0.32, -2.95, -0.07], "N14": [-0.89, -2.01, 2.23], "O248": [-2.45, 0.59, -2.1], "Si18": [0.82, -1.72, 2.71], "C4": [0.12, 1.97, 2.82], "Si206": [-2.3, -0.99, -2.38], "Si28": [-2.23, -0.88, 2.6], "H184": [2.18, -2.8, 0.98], "O275": [3.66, -0.7, 0.57], "N1": [0.41, 3.24, 2.34], "Si21": [2.97, 0.69, 2.69], "C3": [2.17, -2.83, 2.07], "C45": [-0.02, 1.56, 4.23], "C8": [4.14, -0.57, 1.92], "N11": [3.33, 2.36, 2.21], "C33": [0.81, -1.55, 4.52], "Si16": [2.16, 3.63, 2.66], "Si59": [-0.48, -0.27, 5.02], "Si24": [-0.92, 4.47, 2.6], "C36": [2.91, 0.67, 4.51], "Si52": [1.7, 1.98, 5.12], "Si60": [-1.36, 2.73, 5.06]}}, "change of HSE06's formation energy in a cell of twice the area, eV": 0.14, "higher_forms_without_the_electronic_search": {"r²SCAN": [{"eV_higher": 1.36, "net_spin_moment_mu_B": 0, "new_bonds_angstrom": {"N1–C4": 1.42, "C4–C45": 1.46, "Si18–O270": 1.76, "Si30–O270": 1.83, "Si30–O284": 1.52}, "broken_bonds_angstrom": {"N1–Si30": 2.58, "C4–Si18": 3.67, "C4–Si21": 3.15, "C4–O270": 3.09, "Si30–C45": 3.16}}]}}, {"charge": "+1", "formation_energy_eV": {"HSE06": -1.18, "HISS": -1.72, "r²SCAN": -0.96}, "in_HSE06": {"net_spin_moment_mu_B": 1, "atoms": [{"atom": "O284", "bonds_angstrom": {"Si30": 1.629, "Si196": 1.67}, "bond_angles_degrees": [147.7], "iao_charge": -0.87}, {"atom": "C4", "bonds_angstrom": {"N1": 1.425, "C45": 1.58, "Si30": 1.853}, "bond_angles_degrees": [114.1, 118.6, 126.5], "iao_charge": -0.23, "iao_charge_in_the_clean_stack": -0.52}, {"atom": "N1", "bonds_angstrom": {"C4": 1.425, "Si16": 1.76, "Si24": 1.778}, "bond_angles_degrees": [105.7, 113.7, 125.7], "iao_charge": -0.78, "iao_charge_in_the_clean_stack": -1.03}, {"atom": "Si30", "bonds_angstrom": {"O284": 1.629, "N15": 1.756, "O270": 1.831, "C4": 1.853}, "bond_angles_degrees": [84.1, 88.0, 94.2, 111.3, 135.5, 150.1], "iao_charge": 1.53, "iao_charge_in_the_clean_stack": 1.24}, {"atom": "Si18", "bonds_angstrom": {"O270": 1.719, "N14": 1.805, "C33": 1.82, "C3": 1.86}, "bond_angles_degrees": [101.4, 104.8, 106.1, 109.3, 113.3, 120.3], "iao_charge": 1.33, "iao_charge_in_the_clean_stack": 1.15}, {"atom": "Si21", "bonds_angstrom": {"N11": 1.781, "C36": 1.822, "C8": 1.897, "O270": 1.922}, "bond_angles_degrees": [98.5, 103.0, 107.1, 111.6, 112.9, 123.5], "iao_charge": 1.3, "iao_charge_in_the_clean_stack": 1.11}, {"atom": "O270", "bonds_angstrom": {"Si18": 1.719, "Si30": 1.831, "Si21": 1.922}, "bond_angles_degrees": [108.1, 124.9, 125.7], "iao_charge": -0.81, "iao_charge_in_the_clean_stack": -0.66}, {"atom": "C45", "bonds_angstrom": {"C4": 1.58, "Si52": 1.91, "Si60": 1.911, "Si59": 2.004}, "bond_angles_degrees": [102.7, 103.4, 104.5, 107.7, 108.5, 128.9], "iao_charge": -0.75, "iao_charge_in_the_clean_stack": -1.08}], "new_bonds_angstrom": {"N1–C4": 1.43, "C4–C45": 1.58, "Si18–O270": 1.72, "Si21–O270": 1.92, "Si30–O270": 1.83, "Si30–O284": 1.63, "Si196–O284": 1.67}, "broken_bonds_angstrom": {"N1–Si30": 2.83, "C4–Si18": 3.78, "C4–Si21": 3.02, "C4–O270": 2.47, "Si30–C45": 2.88, "Si196–O270": 3.48}, "largest_move_of_a_host_atom_angstrom": {"within 5 Å": 2.28, "beyond": 0.32}, "hirshfeld_spins": {"C4": 0.48, "N1": 0.08}, "hyperfine_couplings_MHz": [{"atom": "C4", "isotope": "C-13", "isotropic": 97.2, "principal_values": [31.1, 34.0, 226.6]}, {"atom": "Si16", "isotope": "Si-29", "isotropic": -59.1, "principal_values": [-66.5, -55.6, -55.3]}, {"atom": "Si52", "isotope": "Si-29", "isotropic": -54.2, "principal_values": [-62.3, -50.2, -50.1]}, {"atom": "C45", "isotope": "C-13", "isotropic": -16.9, "principal_values": [-21.3, -19.2, -10.3]}], "localised_orbitals": [{"eV": -0.03, "spin": "up", "filling": 1.0, "share_on_the_near_atoms": 0.48, "largest_shares": {"C4": 0.36, "C45": 0.09, "N1": 0.07}}, {"eV": 2.15, "spin": "down", "filling": 0.0, "share_on_the_near_atoms": 0.54, "largest_shares": {"C4": 0.35, "Si21": 0.06, "N1": 0.05}}], "included_correction_for_periodic_images_eV": 0.08, "near_atoms_angstrom": {"O284": [0.09, -0.07, 0.12], "Si196": [0.05, -1.49, -0.75], "Si30": [-0.21, 0.68, 1.54], "O271": [-1.46, -1.63, -1.17], "O270": [1.27, -0.15, 2.22], "O277": [1.09, -1.35, -1.98], "N15": [-1.93, 0.69, 1.9], "O252": [0.31, -2.94, -0.07], "N14": [-0.91, -2.03, 2.24], "O248": [-2.44, 0.6, -2.11], "Si18": [0.81, -1.73, 2.71], "C4": [0.2, 2.0, 2.77], "Si206": [-2.3, -0.99, -2.36], "Si28": [-2.23, -0.89, 2.6], "H184": [2.17, -2.8, 0.99], "O275": [3.66, -0.7, 0.57], "Si21": [2.93, 0.71, 2.69], "N1": [0.45, 3.32, 2.3], "C3": [2.16, -2.84, 2.08], "C45": [0.0, 1.56, 4.28], "C8": [4.12, -0.56, 1.93], "N11": [3.34, 2.37, 2.2], "C33": [0.81, -1.56, 4.53], "Si16": [2.15, 3.64, 2.65], "Si59": [-0.48, -0.24, 5.01], "Si24": [-0.89, 4.45, 2.58], "C36": [2.91, 0.67, 4.51], "Si52": [1.67, 1.95, 5.12], "Si60": [-1.34, 2.69, 5.04]}}, "change of HSE06's formation energy in a cell of twice the area, eV": 0.05, "higher_forms_without_the_electronic_search": {"HSE06": [{"eV_higher": 0.2, "net_spin_moment_mu_B": 1, "new_bonds_angstrom": {"N1–C4": 1.29, "Si18–O270": 1.62, "Si30–O270": 1.66, "Si30–O284": 1.62, "Si196–O284": 1.65}, "broken_bonds_angstrom": {"N1–Si30": 2.91, "C4–Si18": 3.94, "C4–Si21": 2.31, "C4–O270": 2.33, "Si30–C45": 3.51, "Si196–O270": 3.53}}], "r²SCAN": [{"eV_higher": 0.06, "net_spin_moment_mu_B": 1, "new_bonds_angstrom": {"N1–C4": 1.29, "Si18–O270": 1.62, "Si30–O270": 1.66, "Si30–O284": 1.62, "Si196–O284": 1.65}, "broken_bonds_angstrom": {"N1–Si30": 2.91, "C4–Si18": 3.95, "C4–Si21": 2.33, "C4–O270": 2.33, "Si30–C45": 3.53, "Si196–O270": 3.52}}, {"eV_higher": 1.11, "net_spin_moment_mu_B": 1, "new_bonds_angstrom": {"N1–C4": 1.46, "C4–C45": 1.52, "Si18–O270": 1.76, "Si30–O270": 1.87, "Si30–O284": 1.52}, "broken_bonds_angstrom": {"N1–Si30": 2.59, "C4–Si18": 3.62, "C4–Si21": 2.87, "C4–O270": 3.02, "Si30–C45": 3.14}}]}}, {"charge": "0", "formation_energy_eV": {"HSE06": -0.24, "HISS": -0.41, "r²SCAN": -0.35}, "in_HSE06": {"net_spin_moment_mu_B": 0, "atoms": [{"atom": "O284", "bonds_angstrom": {"Si30": 1.655, "Si196": 1.657}, "bond_angles_degrees": [140.6], "iao_charge": -0.88}, {"atom": "N1", "bonds_angstrom": {"C4": 1.477, "Si16": 1.739, "Si24": 1.778}, "bond_angles_degrees": [95.9, 124.0, 125.1], "iao_charge": -0.8, "iao_charge_in_the_clean_stack": -1.03}, {"atom": "Si30", "bonds_angstrom": {"O284": 1.655, "O270": 1.679, "N15": 1.764, "C4": 1.88}, "bond_angles_degrees": [82.7, 91.0, 104.0, 110.3, 127.1, 140.9], "iao_charge": 1.53, "iao_charge_in_the_clean_stack": 1.24}, {"atom": "C4", "bonds_angstrom": {"N1": 1.477, "C45": 1.719, "Si30": 1.88}, "bond_angles_degrees": [107.1, 115.6, 117.0], "iao_charge": -0.38, "iao_charge_in_the_clean_stack": -0.52}, {"atom": "Si18", "bonds_angstrom": {"O270": 1.607, "N14": 1.795, "C33": 1.834, "C3": 1.861}, "bond_angles_degrees": [102.7, 103.2, 103.7, 109.6, 110.9, 124.2], "iao_charge": 1.36, "iao_charge_in_the_clean_stack": 1.15}, {"atom": "O270", "bonds_angstrom": {"Si18": 1.607, "Si30": 1.679}, "bond_angles_degrees": [124.8], "iao_charge": -0.88, "iao_charge_in_the_clean_stack": -0.66}, {"atom": "C45", "bonds_angstrom": {"C4": 1.719, "Si52": 1.886, "Si60": 1.917, "Si59": 1.978}, "bond_angles_degrees": [95.7, 101.6, 105.4, 106.9, 116.6, 128.4], "iao_charge": -0.77, "iao_charge_in_the_clean_stack": -1.08}, {"atom": "Si196", "bonds_angstrom": {"O271": 1.587, "O277": 1.619, "O252": 1.631, "O284": 1.657}, "bond_angles_degrees": [99.5, 104.2, 106.6, 108.4, 113.0, 125.0], "iao_charge": 1.82, "iao_charge_in_the_clean_stack": 1.8}], "new_bonds_angstrom": {"N1–C4": 1.48, "C4–C45": 1.72, "Si18–O270": 1.61, "Si30–O270": 1.68, "Si30–O284": 1.66, "Si196–O284": 1.66}, "broken_bonds_angstrom": {"N1–Si30": 2.85, "C4–Si18": 3.73, "C4–O270": 2.36, "Si30–C45": 2.9, "Si196–O270": 3.25}, "largest_move_of_a_host_atom_angstrom": {"within 5 Å": 2.0, "beyond": 0.36}, "included_correction_for_periodic_images_eV": 0.0, "near_atoms_angstrom": {"O284": [0.0, 0.0, 0.0], "Si30": [-0.19, 0.65, 1.51], "Si196": [0.01, -1.47, -0.77], "O270": [0.97, -0.38, 2.14], "O271": [-1.49, -1.69, -1.22], "O277": [1.04, -1.38, -2.02], "N15": [-1.9, 0.71, 1.94], "O252": [0.29, -2.9, -0.04], "N14": [-1.03, -2.12, 2.26], "O248": [-2.44, 0.6, -2.1], "C4": [0.61, 1.88, 2.68], "Si18": [0.68, -1.84, 2.73], "Si206": [-2.33, -0.98, -2.37], "Si28": [-2.27, -0.89, 2.61], "H184": [2.12, -2.81, 1.02], "O275": [3.61, -0.7, 0.57], "Si21": [2.72, 0.98, 2.69], "N1": [0.54, 3.3, 2.27], "C3": [2.12, -2.86, 2.11], "C45": [0.06, 1.51, 4.27], "C33": [0.79, -1.6, 4.54], "Si59": [-0.46, -0.25, 5.0], "Si16": [2.19, 3.69, 2.66], "Si24": [-0.84, 4.39, 2.57], "Si52": [1.68, 1.95, 5.13], "Si60": [-1.29, 2.65, 5.0]}}, "change of HSE06's formation energy in a cell of twice the area, eV": 0.04, "higher_forms_without_the_electronic_search": {"r²SCAN": [{"eV_higher": 0.38, "net_spin_moment_mu_B": 0, "new_bonds_angstrom": {"N1–C4": 1.6, "C4–N15": 1.66, "C4–C45": 1.63, "Si18–Si30": 2.26, "Si21–O270": 1.61, "Si30–O270": 1.59, "Si30–O284": 1.64, "Si196–O284": 1.63}, "broken_bonds_angstrom": {"N1–Si30": 2.85, "C4–Si18": 3.4, "C4–Si21": 3.51, "C4–O270": 2.71, "N15–Si30": 2.52, "Si30–C45": 3.06, "Si196–O270": 3.9}}, {"eV_higher": 0.67, "net_spin_moment_mu_B": 0, "new_bonds_angstrom": {"N1–C4": 1.57, "C4–C45": 1.62, "Si18–O270": 1.75, "Si30–O270": 1.92, "Si30–O284": 1.53}, "broken_bonds_angstrom": {"N1–Si30": 2.55, "C4–Si18": 3.48, "C4–Si21": 2.31, "C4–O270": 2.9, "Si30–C45": 3.11}}, {"eV_higher": 0.82, "net_spin_moment_mu_B": 0, "new_bonds_angstrom": {"N15–O284": 1.44, "Si30–O284": 1.65}, "broken_bonds_angstrom": {"N15–Si30": 2.58}}, {"eV_higher": 0.9, "net_spin_moment_mu_B": 0, "new_bonds_angstrom": {"N1–C4": 1.47, "C4–C45": 1.69, "Si18–O270": 1.75, "Si21–O270": 1.82, "Si30–O270": 1.98, "Si30–O284": 1.65, "Si196–O284": 1.66}, "broken_bonds_angstrom": {"N1–Si30": 2.8, "C4–Si18": 3.96, "C4–Si21": 3.46, "C4–O270": 2.73, "Si30–C45": 2.89, "Si196–O270": 3.52}}, {"eV_higher": 1.09, "net_spin_moment_mu_B": 0, "new_bonds_angstrom": {"Si29–O284": 1.6, "Si194–O284": 1.8}, "broken_bonds_angstrom": {"Si29–C44": 3.24}}, {"eV_higher": 1.88, "net_spin_moment_mu_B": 0, "new_bonds_angstrom": {"Si30–O284": 1.56}, "broken_bonds_angstrom": {"Si30–C45": 3.29}}, {"eV_higher": 2.11, "net_spin_moment_mu_B": 0, "new_bonds_angstrom": {"Si194–O284": 1.67, "O274–O284": 1.46}, "broken_bonds_angstrom": {"Si194–O274": 2.55}}]}}, {"charge": "−1", "formation_energy_eV": {"HSE06": 1.58, "HISS": 1.65, "r²SCAN": 0.76}, "in_HSE06": {"net_spin_moment_mu_B": 1, "atoms": [{"atom": "O284", "bonds_angstrom": {"Si29": 1.603, "Si194": 1.787}, "bond_angles_degrees": [105.1], "iao_charge": -0.94}, {"atom": "C44", "bonds_angstrom": {"Si57": 1.842, "Si49": 1.842, "Si60": 1.843}, "bond_angles_degrees": [115.0, 115.5, 116.1], "iao_charge": -0.85, "iao_charge_in_the_clean_stack": -1.07}, {"atom": "Si29", "bonds_angstrom": {"O284": 1.603, "N12": 1.817, "N15": 1.831, "C6": 1.92}, "bond_angles_degrees": [88.4, 110.7, 112.1, 112.8, 114.8, 115.9], "iao_charge": 1.44, "iao_charge_in_the_clean_stack": 1.25}], "new_bonds_angstrom": {"Si29–O284": 1.6, "Si194–O284": 1.79}, "broken_bonds_angstrom": {"Si29–C44": 3.15}, "largest_move_of_a_host_atom_angstrom": {"within 5 Å": 0.92, "beyond": 0.18}, "hirshfeld_spins": {"C44": 0.56}, "hyperfine_couplings_MHz": [{"atom": "C44", "isotope": "C-13", "isotropic": 102.6, "principal_values": [39.8, 39.8, 228.2]}, {"atom": "Si57", "isotope": "Si-29", "isotropic": 31.8, "principal_values": [30.9, 31.1, 33.5]}, {"atom": "Si60", "isotope": "Si-29", "isotropic": 31.5, "principal_values": [30.5, 30.8, 33.2]}, {"atom": "C75", "isotope": "C-13", "isotropic": 23.3, "principal_values": [18.3, 18.8, 32.9]}], "localised_orbitals": [{"eV": 2.49, "spin": "down", "filling": 0.0, "share_on_the_near_atoms": 0.71, "largest_shares": {"C44": 0.51}}], "included_correction_for_periodic_images_eV": 0.14, "near_atoms_angstrom": {"O270": [1.04, -0.36, 0.53], "Si196": [0.34, -1.46, -0.5], "O271": [-1.1, -0.89, -0.84], "C4": [1.08, 0.11, 1.91], "O277": [1.25, -1.41, -1.84], "Si30": [-0.18, 1.47, 2.52], "N15": [-1.86, 0.97, 2.11], "O252": [0.13, -3.03, -0.13], "Si206": [-2.0, -0.84, -2.17], "N14": [-0.96, -2.0, 2.25], "Si18": [0.73, -1.58, 2.7], "O248": [-2.35, 0.7, -2.32], "Si28": [-2.17, -0.73, 2.63], "H184": [2.13, -2.77, 1.0], "Si21": [2.88, 0.72, 2.55], "O284": [-3.07, 2.46, -0.02], "O275": [3.92, -0.71, 0.52], "Si29": [-3.11, 2.19, 1.56], "Si194": [-2.56, 4.16, -0.19], "C6": [-2.62, 4.02, 1.83], "N12": [-4.78, 1.73, 2.09], "Si60": [-1.33, 2.65, 5.09], "C44": [-3.07, 2.17, 4.72], "Si57": [-3.51, 0.42, 5.12], "Si49": [-4.37, 3.41, 5.12]}}, "change of HSE06's formation energy in a cell of twice the area, eV": 0.01, "higher_forms_without_the_electronic_search": {"r²SCAN": [{"eV_higher": 0.89, "net_spin_moment_mu_B": 1, "new_bonds_angstrom": {"C4–C45": 1.73, "Si18–O270": 1.76, "Si30–O284": 1.63}, "broken_bonds_angstrom": {"C4–O270": 2.57, "Si30–C45": 2.73}}, {"eV_higher": 1.07, "net_spin_moment_mu_B": 1, "new_bonds_angstrom": {"C4–C45": 1.57, "Si18–O270": 1.66, "Si30–O284": 1.54}, "broken_bonds_angstrom": {"C4–Si18": 2.75, "C4–O270": 2.76, "Si30–C45": 2.93}}]}}, {"charge": "−2", "formation_energy_eV": {"HSE06": 3.41, "HISS": 3.9, "r²SCAN": 2.23}, "in_HSE06": {"net_spin_moment_mu_B": 0, "atoms": [{"atom": "O284", "bonds_angstrom": {"Si29": 1.624, "Si194": 1.767}, "bond_angles_degrees": [105.7], "iao_charge": -0.95}, {"atom": "Si29", "bonds_angstrom": {"O284": 1.624, "N12": 1.825, "N15": 1.838, "C6": 1.924}, "bond_angles_degrees": [86.5, 106.7, 108.8, 115.3, 116.7, 117.7], "iao_charge": 1.43, "iao_charge_in_the_clean_stack": 1.25}, {"atom": "C44", "bonds_angstrom": {"Si49": 1.796, "Si60": 1.798, "Si57": 1.8}, "bond_angles_degrees": [112.0, 112.2, 113.1], "iao_charge": -1.19, "iao_charge_in_the_clean_stack": -1.07}], "new_bonds_angstrom": {"Si29–O284": 1.62, "Si194–O284": 1.77}, "broken_bonds_angstrom": {"Si29–C44": 2.95}, "largest_move_of_a_host_atom_angstrom": {"within 5 Å": 0.85, "beyond": 0.17}, "included_correction_for_periodic_images_eV": 0.33, "near_atoms_angstrom": {"O270": [1.05, -0.37, 0.53], "Si196": [0.34, -1.47, -0.49], "O271": [-1.1, -0.9, -0.84], "C4": [1.09, 0.11, 1.92], "O277": [1.24, -1.42, -1.84], "N15": [-1.83, 0.94, 2.06], "Si30": [-0.19, 1.46, 2.52], "O252": [0.14, -3.04, -0.14], "Si206": [-2.0, -0.85, -2.16], "N14": [-0.96, -2.0, 2.25], "Si18": [0.73, -1.59, 2.7], "O248": [-2.35, 0.7, -2.32], "Si28": [-2.16, -0.73, 2.63], "H184": [2.13, -2.78, 1.01], "Si21": [2.88, 0.72, 2.56], "O284": [-3.07, 2.45, 0.03], "O275": [3.93, -0.71, 0.52], "Si29": [-3.11, 2.19, 1.63], "Si194": [-2.57, 4.14, -0.16], "C6": [-2.61, 4.04, 1.83], "N12": [-4.82, 1.72, 2.05], "Si60": [-1.4, 2.64, 5.07], "C44": [-3.07, 2.17, 4.59], "Si57": [-3.49, 0.5, 5.1], "Si49": [-4.32, 3.37, 5.1]}}, "change of HSE06's formation energy in a cell of twice the area, eV": 0.18, "higher_forms_without_the_electronic_search": {"r²SCAN": [{"eV_higher": 0.69, "net_spin_moment_mu_B": 0, "new_bonds_angstrom": {"C4–C45": 1.75, "Si18–O270": 1.72, "Si30–O284": 1.54}, "broken_bonds_angstrom": {"C4–O270": 2.59, "Si30–C45": 2.9}}, {"eV_higher": 1.16, "net_spin_moment_mu_B": 0, "new_bonds_angstrom": {"Si30–O284": 1.54}, "broken_bonds_angstrom": {"Si30–C45": 3.25}}, {"eV_higher": 1.59, "net_spin_moment_mu_B": 0, "new_bonds_angstrom": {"Si18–O270": 1.9, "Si30–O284": 1.64, "Si196–O284": 1.86}, "broken_bonds_angstrom": {"Si30–C45": 3.15}}, {"eV_higher": 2.48, "net_spin_moment_mu_B": 0, "new_bonds_angstrom": {"N1–C4": 1.47, "Si18–O270": 1.6, "Si21–O270": 2.18, "Si30–O270": 1.69, "Si30–O284": 1.68, "Si196–O284": 1.61}, "broken_bonds_angstrom": {"N1–Si30": 2.9, "C4–Si18": 3.89, "C4–O270": 2.34, "Si30–C45": 3.35, "Si196–O270": 3.37}}]}}], "to_add_to_HSE06's_formation_energies_eV": {"with O from amorphous SiO₂ that is in equilibrium with the element Si": 4.29}, "agreement_of_the_functionals": {"formation_energies_of_one_sign": "5 of 5"}, "run_times": ["r²SCAN relaxation in our DFT code (283 atoms): 42 s on 16 vCPUs (AMD EPYC).", "search of the defect's forms with the learned potential PET-MAD, 2 runs (284 atoms): 910 to 1,556 s each on 16 vCPUs (AMD EPYC).", "r²SCAN single point with a search for lower states in our DFT code (283 atoms): 96 s on 16 vCPUs (AMD EPYC).", "r²SCAN rough single points on the proposed forms in our DFT code, 8 runs (284 atoms): 58 to 139 s each on 16 vCPUs (AMD EPYC 9755, Intel Xeon 6975P-C).", "r²SCAN relaxation in our DFT code, 39 runs (283 to 284 atoms): 10 to 26 s each on one H100.", "relaxations with a learned potential, and not DFT, 7 runs (284 atoms): 9 to 20 s each on one shared H100.", "r²SCAN single point with a search for lower states in our DFT code, 10 runs (284 atoms): 11 to 16 s each on one H100.", "HSE06 relaxation in our DFT code (283 atoms): 272 s on 16 vCPUs (AMD EPYC).", "HSE06 single point with a search for lower states in our DFT code, 11 runs (283 to 284 atoms): 32 to 130 s each on one H100.", "HSE06 relaxation in our DFT code, 11 runs (284 to 567 atoms): 19 to 67 s each on one H100.", "HISS single point with a search for lower states in our DFT code, 5 runs (284 atoms): 45 to 52 s each on one H100.", "HISS single point with a search for lower states in our DFT code (283 atoms): 56 s on one H200.", "TASK single point with a search for lower states in our DFT code, 5 runs (284 atoms): 11 to 21 s each on one H100.", "TASK single point with a search for lower states in our DFT code (283 atoms): 86 s on 16 vCPUs (AMD EPYC).", "HSE06 relaxation in our DFT code (566 atoms): 36 s on one H200."]}